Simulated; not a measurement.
{"formula": "Nb4AuC2Se", "space_group": "P-6m2", "property": "electric field gradients and quadrupole couplings", "method": {"name": "r²SCAN", "program": "dft", "known_error": "These runs use's own PAW data, which differ from the ground state's."}, "notes": ["The gradients are for atoms at rest. Vzz is the tensor's principal value of largest size. A coupling is the size of eQVzz/h, for the isotope's tabulated quadrupole moment Q (Stone, IAEA, INDC(NDS)-0833, 2021). A site's number counts its element's sites in the structure's order.", "Spin–orbit coupling is left out, which can move the gradients at and beside Au. In our tests it moved some heavy elements' by next to nothing, and Bi's in Bi₂Se₃ by over half.", "At Nb1, Nb2, C and Se, a coarser mesh of k-points may change the gradient by up to a quarter, or by 0.04 × 10²¹ V/m² where it is small."], "structure": {"cell": {"a": 3.288, "c": 12.697}, "sites": [["Nb", "2g", 0, 0, 0.3487], ["Nb", "2h", "1/3", "2/3", 0.1724], ["Au", "1a", 0, 0, 0], ["C", "2i", "2/3", "1/3", 0.2576], ["Se", "1d", "1/3", "2/3", 0.5]], "relaxed_in": "r²SCAN", "starting_structure": "a calculated one from the Open Quantum Materials Database"}, "values": {"sites": {"Nb1": {"Vzz_1e21_V_per_m2": 2.14, "asymmetry": 0.0, "isotope": "93Nb", "quadrupole_coupling_size_MHz": 16.5, "highest_NQR_line_MHz": 2.76}, "Nb2": {"Vzz_1e21_V_per_m2": 2.42, "asymmetry": 0.0, "isotope": "93Nb", "quadrupole_coupling_size_MHz": 18.7, "highest_NQR_line_MHz": 3.12}, "Au": {"Vzz_1e21_V_per_m2": -34.9, "asymmetry": 0.0, "Vzz_axis": "along c", "isotope": "197Au", "quadrupole_coupling_size_MHz": 461, "highest_NQR_line_MHz": 231}, "C": {"Vzz_1e21_V_per_m2": 0.16, "asymmetry": 0.0}, "Se": {"Vzz_1e21_V_per_m2": 10.2, "asymmetry": 0.0}}}, "ground_state": {"method": "r²SCAN", "program": "dft", "energy_above_hull_meV_per_atom": 39, "magnetic_order": "none"}, "notes_on_the_results": {"notes": ["By Löwdin's projections in the DFT code, Au's d orbitals hold 9.57 electrons, and dxy + dx²−y² − (dxz + dyz)/2 − dz² is +0.08, with z along the axis of Vzz. These counts move charge from anions to cations, so they compare only between sites with like neighbours, and to about 0.03 electron. A positive imbalance makes Vzz more positive, but uneven p orbitals, which aren't counted, often outweigh it.", "The gradient at Au is less sure than the known error says. Those of linear gold(I) were 11 to 38% too small, and those of square-planar gold(III) up to 1.9 mm/s off, most of all where the measured one is near zero."]}, "run_times": {"this_property": ["r²SCAN single point with electric field gradients (8 atoms, 4,375 k-points): 1.8 min on 4 vCPUs (Intel Xeon).", "r²SCAN single point with electric field gradients on a coarser k-mesh as a check (8 atoms, 1,805 k-points): 16 s on 4 vCPUs (Intel Xeon).", "r²SCAN single point (8 atoms, 900 k-points): 24 s on 4 vCPUs (Intel Xeon).", "Together these used 9.7 vCPU-minutes."]}}